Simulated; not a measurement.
{"formula": "Cu2SiSe2S", "space_group": "Cmc2_1", "property": "Seebeck coefficient against doping and temperature", "of": {"carriers": "electrons"}, "method": {"name": "Boltzmann equation at a constant relaxation time, on HSE06's bands with spin–orbit coupling, as our own script fitted them to its levels and r²SCAN's", "program": "The DFT code and BoltzTraP2 26.3.1"}, "notes": ["BoltzTraP2 interpolated the bands from 258 k-points that symmetry leaves distinct, and misses further points near the edges by about 2 meV.", "Each mass is that of one parabolic band with as many electrons and the same conductivity or Seebeck coefficient.", "The values without an axis are for grains of all orientations side by side.", "While one sign of carrier conducts, the coefficient depends on how the relaxation time changes with energy, and not on its length. The second set of values has scattering in proportion to the density of states, which in doped crystals missed measurements by more, nearly always falling short, and sometimes had the wrong sign.", "The highest power factor is sought among the dopings of 10¹⁷ to 10²¹ per cm³ that give the coefficient the carriers' own sign, and leave the Fermi level within 0.5 eV of the gap.", "Doping only moves the Fermi level in the static crystal's bands, which is crude at 10²¹ per cm³. Phonon drag and polarons are left out, and whether the crystal can be so doped or so heated isn't calculated.", "The remaining notes are on the crystal's structure and ground state.", "r²SCAN puts Cu's and Ag's filled d levels too high, so such a compound's gap is typically 0.6 to 1.1 eV too narrow, and can close."], "caution": "Some of these results are doubtful; see the notes after them.", "structure": {"cell": {"a": 11.426, "b": 6.575, "c": 6.225}, "sites": [["Cu", "8b", 0.1508, 0.1731, 0], ["Si", "4a", 0, 0.3394, 0.4855], ["Se", "8b", 0.1636, 0.1768, 0.3826], ["S", "4a", 0, 0.3485, 0.8521]], "relaxed_in": "r²SCAN", "starting_structure": "a calculated one, made by putting other elements into a structure from the Materials Project or the Crystallography Open Database and relaxing it with the learned potential PET-OMat"}, "values": {"net_doping_per_cm3": [1e+18, 1e+19, 1e+20, 1e+21], "seebeck_coefficient_microvolt_per_K": {"300 K": [-527, -332, -158, -48], "600 K": [-632, -435, -244, -88], "900 K": [-689, -491, -296, -120]}, "seebeck_coefficient_with_scattering_by_density_of_states_microvolt_per_K": {"300 K": [-403, -221, -95, -5], "600 K": [-542, -346, -167, -25], "900 K": [-609, -412, -220, -53]}, "seebeck_coefficient_by_axis_microvolt_per_K": {"a": {"300 K": [-527, -332, -155, -37], "600 K": [-624, -426, -234, -73], "900 K": [-675, -477, -282, -103]}, "b": {"300 K": [-529, -334, -157, -48], "600 K": [-631, -433, -242, -86], "900 K": [-685, -487, -292, -114]}, "c": {"300 K": [-525, -332, -160, -54], "600 K": [-638, -441, -251, -97], "900 K": [-699, -501, -306, -131]}}, "conductivity_over_relaxation_time_1e18_per_ohm_m_s": {"300 K": [0.058, 0.57, 5.3, 39], "600 K": [0.047, 0.47, 4.5, 34], "900 K": [0.038, 0.38, 3.7, 28]}, "conductivity_over_relaxation_time_by_axis_1e18_per_ohm_m_s": {"a": {"300 K": [0.051, 0.5, 4.6, 30], "600 K": [0.04, 0.4, 3.8, 25], "900 K": [0.03, 0.3, 2.9, 21]}, "b": {"300 K": [0.047, 0.46, 4.3, 30], "600 K": [0.038, 0.38, 3.6, 27], "900 K": [0.03, 0.3, 2.9, 22]}, "c": {"300 K": [0.077, 0.76, 6.9, 56], "600 K": [0.064, 0.64, 6.1, 49], "900 K": [0.053, 0.53, 5.2, 42]}}, "undoped_seebeck_coefficient_microvolt_per_K": {"900 K": -232}, "undoped_seebeck_coefficient_with_scattering_by_density_of_states_microvolt_per_K": {"900 K": -103}, "undoped_seebeck_coefficient_by_axis_microvolt_per_K": {"a": {"900 K": 46}, "b": {"900 K": -215}, "c": {"900 K": -475}}, "undoped_conductivity_over_relaxation_time_1e18_per_ohm_m_s": {"900 K": 8e-05}, "undoped_conductivity_over_relaxation_time_by_axis_1e18_per_ohm_m_s": {"a": {"900 K": 8e-05}, "b": {"900 K": 6.5e-05}, "c": {"900 K": 9.6e-05}}, "undoped_carriers_of_each_sign_per_cm3": {"900 K": 1300000000000000.0}, "fermi_level_above_the_conduction_band_bottom_eV": {"300 K": [-0.08, -0.02, 0.06, 0.22], "600 K": [-0.24, -0.12, 0.01, 0.2], "900 K": [-0.43, -0.25, -0.06, 0.17]}, "conductivity_mass_in_electron_masses": {"300 K": [0.48, 0.49, 0.54, 0.73], "600 K": [0.6, 0.6, 0.62, 0.83], "900 K": [0.75, 0.75, 0.77, 0.99]}, "seebeck_mass_in_electron_masses": {"300 K": [1.3, 1.3, 1.4, 1.6], "600 K": [1.5, 1.5, 1.5, 1.5], "900 K": [1.5, 1.5, 1.5, 1.5]}, "highest_power_factor_over_relaxation_time_1e10_W_per_m_K2_s": {"300 K": 13, "600 K": 33, "900 K": 46}, "doping_at_that_power_factor_per_cm3": {"300 K": 2e+20, "600 K": 4e+20, "900 K": 5e+20}, "seebeck_coefficient_at_that_power_factor_microvolt_per_K": {"300 K": -127, "600 K": -151, "900 K": -172}, "gap_of_these_bands_eV": 1.87}, "ground_state": {"method": "r²SCAN", "program": "dft", "energy_above_hull_meV_per_atom": 32, "magnetic_order": "none"}, "notes_on_the_results": {"notes": ["The bands are r²SCAN's, corrected by a fit to HSE06's own levels at 38 k-points. Near the edges the fit misses a point that is left out of it by about 6 meV, on average.", "The bands have a gap of 1.87 eV, against a gap of 1.10 eV in r²SCAN with spin–orbit coupling.", "Within 0.3 eV of their bottom, the conduction bands have minima at Γ (one valley) and at a point near k = (1, 0.33, 0.28) (4 valleys, 0.02 eV higher). Here k is in the reciprocal axes of the conventional cell. Near the valence band's top the fit misses one of HSE06's own levels by 28 meV. Valleys with a barrier of under 15 meV between them count as one.", "The undoped values hang on the gap, and the coefficient above all on the assumption that electrons and holes have the same relaxation time. At 900 K they hold only for a perfect crystal, since a real one's defects can outnumber so few carriers. At 900 K the coefficient can be tens of μV/K off, since the sums count no state over 18 kT from the Fermi level. At 300 and 600 K the gap is too wide for the sums to give them.", "The remaining notes are on the crystal's structure and ground state.", "Another structure of this formula, one from our own calculations in space group Cc, lies 22 meV per atom below the crystal."], "on_the_method": {"known_error": "In our only tests with gaps over 1 eV in r²SCAN, on three oxides and TiCoSb, whose gaps reach 2.2 eV, it fell short of all 14 measured coefficients, typically by a third."}}, "run_times": {"this_property": ["r²SCAN+SOC single point with band energies, 8 runs (12 atoms, 48 k-points): from 20 s (bands at 8 k-points) to 51 s (bands at 57 k-points) on 16 vCPUs (AMD EPYC), summing to 5.0 min.", "Gaussian-process model of a hybrid's correction to the bands, 3 runs: 2 to 3 s each on 4 vCPUs (AMD EPYC), summing to 7 s.", "HSE06+SOC single point with band energies, 4 runs (12 atoms, 3×3×3 k-mesh, light settings): from 2.1 min (bands at 6 k-points) to 2.5 min (bands at 9 k-points) on 32 vCPUs (AMD EPYC), summing to 9.3 min.", "BoltzTraP2, band interpolation and Boltzmann transport (12 atoms, 16 bands, 258 irreducible k-points): 18 s on 4 vCPUs (AMD EPYC).", "BoltzTraP2, band interpolation and search for valleys (12 atoms, 16 bands, 258 irreducible k-points): 18 s on 4 vCPUs (AMD EPYC).", "Together these used 6.3 vCPU-hours."]}}